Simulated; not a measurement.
{"formula": "Zr7Bi", "space_group": "Fm-3m", "property": "plasma frequency and Fermi velocity", "method": {"name": "r²SCAN", "program": "The DFT code and BoltzTraP2 26.3.1", "known_error": "In our tests on 28 metals, its plasma frequencies missed the measured ones by 13% in the median and were mostly too high, most of all in the magnets Fe and FeSn, at 1.7 and 2.6 times the measured."}, "notes": ["BoltzTraP2 interpolated the bands from 286 irreducible k-points. The sums over the Fermi surface are at 300 K, without spin–orbit coupling. The plasma frequency is Drude's, unscreened. All electrons are taken to have one mean free path λ, which isn't calculated. Correlations that make electrons heavier are left out."], "values": {"plasma_frequency_eV": 4.45, "rms_fermi_velocity_1e5_m_per_s": 3.59, "resistivity_times_mean_free_path_1e-16_ohm_m2": 9.99}, "structure": {"cell": {"a": 9.043}, "sites": [["Zr", "4a", 0, 0, 0], ["Zr", "24d", 0, 0.25, 0.25], ["Bi", "4b", 0.5, 0.5, 0.5]], "relaxed_in": "r²SCAN", "starting_structure": "a calculated one from the Alexandria database"}, "ground_state": {"method": "r²SCAN", "program": "dft", "energy_above_hull_meV_per_atom": 59, "magnetic_order": "none"}, "notes_on_the_results": {"notes": ["On their own k-mesh, these sums have 1.36 states per eV and atom at the Fermi level."]}, "run_times": {"this_property": ["r²SCAN single point with band energies, 3 runs (8 atoms, 6×6×6 k-mesh): from 10 s (bands at 22 k-points) to 18 s (bands at 120 k-points) on 4 vCPUs (AMD EPYC), summing to 40 s.", "r²SCAN single point with band energies, 4 runs (8 atoms, 6×6×6 k-mesh): from 10 s (bands at 286 k-points) to 17 s (bands at 320 k-points) on 16 vCPUs (AMD EPYC), summing to 52 s.", "BoltzTraP2, band interpolation and Boltzmann transport, 4 runs (8 atoms): from 5 s (8 bands, 22 irreducible k-points) to 7 s (9 bands, 286 irreducible k-points) on 4 vCPUs (AMD EPYC), summing to 23 s.", "Together these used 18 vCPU-minutes."]}}